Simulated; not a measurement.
{"formula": "Sr4SbAsO", "space_group": "I4mm", "property": "band gap under pressure", "method": {"name": "r²SCAN+rVV10, from cells of slightly less and more volume with the shape and atoms relaxed, at 0 K", "program": "dft", "known_error": "In our tests of r²SCAN on nine mostly stiff crystals without moments, the gap's dE/d ln V was on average 1.0 eV from the measured one and its dE/dP 7 meV per GPa, though a soft crystal's error per GPa can be many times that."}, "notes": ["The slopes leave out spin–orbit coupling, which can change them.", "The remaining notes are on the crystal's structure and ground state.", "The gap in r²SCAN+rVV10 is typically 20 to 30% too narrow, by our tests.", "With spin–orbit coupling a gap in r²SCAN+rVV10 is usually too narrow, so it needn't be nearer the real one than the gap without."], "values": {"gap_slope_with_pressure_meV_per_GPa": -32.4, "gap_slope_with_log_volume_eV": 1.51, "least_direct_gap_slope_with_log_volume_eV": 1.58, "hydrostatic_bulk_modulus_GPa": 46.6}, "structure": {"cell": {"a": 4.871, "c": 17.063}, "sites": [["Sr", "2a", 0, 0, 0], ["Sr", "2a", 0, 0, 0.3498], ["Sr", "4b", 0, 0.5, 0.1608], ["Sb", "2a", 0, 0, 0.8039], ["As", "2a", 0, 0, 0.5317], ["O", "2a", 0, 0, 0.1465]], "relaxed_in": "r²SCAN+rVV10", "starting_structure": "a calculated one, made by putting other elements into a structure from the Materials Project or the Crystallography Open Database and relaxing it with the learned potential PET-OMat"}, "ground_state": {"method": "r²SCAN+rVV10", "program": "dft", "energy_above_hull_meV_per_atom": 0, "band_gap_eV": 1.47, "band_gap_with_spin_orbit_eV": 1.34, "magnetic_order": "none"}, "notes_on_the_results": {"notes": ["With 2% less and more volume (steps of 0.02 in ln V), and the shape and atoms relaxed, the pressure changes by +0.97 and −0.89 GPa, which is a bulk modulus of 46.6 GPa. Each 1% of volume changes a by 0.30% and c by 0.40%.", "The r²SCAN+rVV10 gap changes by −31 meV when squeezed and by +29 meV when stretched, so dE/d ln V is 1.51 eV and dE/dP is −32.4 meV per GPa.", "The least direct gap changes by −33 meV when squeezed and by +31 meV when stretched, so its dE/d ln V is 1.58 eV and its dE/dP is −33.9 meV per GPa."]}, "run_times": {"this_property": ["r²SCAN+rVV10 relaxation in a fixed cell, 5 runs (7 atoms, 243 k-points): from 8 s to 22 s (both of those: 2 steps) on 16 vCPUs, summing to 68 s.", "r²SCAN+rVV10 single point with band energies, 3 runs (7 atoms, 75 k-points, bands at 30 k-points): 11 to 16 s each on 4 vCPUs (AMD EPYC), summing to 38 s.", "Together these used 21 vCPU-minutes."]}}